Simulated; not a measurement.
{"formula": "Ca2GeO4", "space_group": "P2_1/c", "property": "relaxed structure and formation energy", "method": {"name": "r²SCAN", "program": "dft", "known_error": "On oxides and halides in our tests, it missed measured formation enthalpies by 0.07 eV per atom and volumes by 1% on average. Its competing phases and elements may have used any of our builds. Put on one zero, their energies agreed within 0.13 meV per atom in nine of ten, but about one magnetic run in fifty ended in another state."}, "notes": ["A learned potential took the relaxation's first steps, and DFT finished it. No distortion of lower symmetry was looked for, except any that an order of spins or orbitals brings, so the crystal may be unstable against one.", "The hull is built from a list of measured and predicted phases of these elements, in the same method. Most of those were relaxed by a learned potential and then loosely by DFT, which in a few left the potential's cell as it was.", "A label such as Ca1 counts that element's sites, in the structure's order.", "The formation energy is relative to fcc Ca, diamond Ge and O₂ molecules.", "The gap in r²SCAN is typically 20 to 30% too narrow, by our tests."], "values": {"formation_energy_eV_per_atom": -2.761, "energy_above_hull_meV_per_atom": 42, "cohesive_energy_eV_per_atom": 5.53, "band_gap_eV": 4.48, "gap_is_direct": true, "least_direct_gap_eV": 4.48, "density_g_per_cm3": 3.94, "volume_Å3_per_atom": 13.04, "magnetic_order": "none", "dimensions_of_bonding": 3, "is_polar": false, "nearest_neighbours_Å": {"Ge–O": 1.73, "Ca–O": 2.23}, "neighbours": {"Ca1": "8 O at 2.38 to 2.85 Å", "Ca2": "7 O (6 at 2.23 to 2.60 and 1 at 2.98 Å) [1 more O at 3.31 Å]", "Ge": "4 O at 1.73 to 1.78 Å [GeO₄ tetrahedron, angles 100 to 113°]", "O1 and O3": "1 Ge at 1.77 to 1.78 Å and 4 Ca at 2.34 to 2.85 Å", "O2": "1 Ge at 1.73 Å and 3 Ca (1 at 2.23, 1 at 2.40 and 1 at 2.70 Å)", "O4": "1 Ge at 1.76 Å and 4 Ca (3 at 2.38 to 2.42 and 1 at 2.98 Å)"}, "shortest_distances_of_other_pairs_Å": {"Ca–Ge": 3.03, "Ca–Ca": 3.49}, "lowest_mixture_of_other_formulas": [{"formula": "Ca5Ge3O11", "space_group": "P-1", "share_of_atoms": 0.905, "formation_energy_eV_per_atom": -2.723, "structure_is_from": "the Materials Project"}, {"formula": "CaO", "space_group": "Fm-3m", "share_of_atoms": 0.095, "formation_energy_eV_per_atom": -3.219, "structure_is_from": "the Materials Project"}], "energy_above_that_mixture_meV_per_atom": 9}, "measured": ["Measured on Ca2GeO4 (α): density 3.62 g/cm³.", "Measured on Ca2GeO4 (γ, olivine type, Pnma): density 3.53 g/cm³.", "Measured on Ca2GeO4 (Pnma): volume 14.46 Å³/atom (295 K, diffraction)."], "structure": {"cell": {"a": 5.653, "b": 6.886, "c": 10.444, "beta": 116.07}, "sites": [["Ca", "4e", 0.0066, -0.0008, 0.2952], ["Ca", "4e", 0.2828, 0.6519, 0.5641], ["Ge", "4e", 0.3587, 0.2162, 0.5821], ["O", "4e", 0.1399, 0.1613, 0.1352], ["O", "4e", 0.2662, 0.5247, 0.0485], ["O", "4e", 0.2921, 0.1564, 0.9224], ["O", "4e", 0.3093, 0.7407, 0.7946]], "relaxed_in": "r²SCAN", "before_relaxation": {"source": "a guess, made by putting other elements into another crystal's structure, and relaxing or resizing it with learned potentials", "space_group": "P2_1/c", "cell": {"a": 5.651, "b": 6.878, "c": 10.57, "beta": 116.96}, "sites": [["Ca", "4e", 0.009, 0.0004, 0.2942], ["Ca", "4e", 0.2856, 0.6515, 0.5655], ["Ge", "4e", 0.3576, 0.215, 0.5821], ["O", "4e", 0.1396, 0.1639, 0.1353], ["O", "4e", 0.2674, 0.5262, 0.0458], ["O", "4e", 0.2901, 0.1567, 0.9238], ["O", "4e", 0.3086, 0.7405, 0.7917]]}}, "notes_on_the_results": {"notes": ["Through its 8 O, Ca1 shares faces with 4 Ca, edges with 3 Ca and 2 Ge, and corners with 4 Ca and 4 Ge. Through its 7 O, Ca2 shares faces with 2 Ca, edges with 4 Ca and 2 Ge, and corners with 6 Ca and 3 Ge. Through its 4 O, Ge shares edges with 4 Ca, and corners with 7 Ca.", "The crystal lies 42 meV per atom above another structure of this formula, a measured one (COD 2104154) in space group Pnma. That structure has a formation energy of −2.803 eV per atom and 14.4 Å³ per atom, and is listed with 28 atoms in its primitive cell. On its own mesh of k-points, that structure's gap is 4.3 eV in r²SCAN.", "The relaxed crystal is itself among the listed phases, one built by analogy with a form of Sr₂GeO₄.", "No moments survive from a start with parallel spins.", "The band gap is direct, at Γ."]}, "run_times": {"relaxation_and_ground_state": ["The learned potential PET-MAD, first guess at the structure, which DFT may not use (28 atoms): 15 s on 4 vCPUs (AMD EPYC).", "r²SCAN single point, 2 runs (28 atoms): 10 s (30 k-points, spin-polarised) and 13 s (120 k-points) on 16 vCPUs (AMD EPYC).", "r²SCAN relaxation (28 atoms, 30 k-points, 4 steps): 9 s on 16 vCPUs (AMD EPYC).", "r²SCAN single point with band energies (28 atoms, 30 k-points, bands at 76 k-points): 16 s on 16 vCPUs (AMD EPYC).", "r²SCAN single point with band energies (28 atoms, 30 k-points, bands at 5 k-points): 21 s on 4 vCPUs (AMD EPYC).", "Together these used 15 vCPU-minutes."]}}